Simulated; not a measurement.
{"material": "I4₁/amd YSi₂(103) on P6₃/mmc Ti₂AlC(0001)", "family": "joints between two conductors", "design": {"substrate": "Ti2AlC", "film": "YSi2", "fit": 1}, "method": "One abrupt interface between two stoichiometric slabs in vacuum, at 0 K, with the film strained to the substrate. Indices are on the axes of each space group's standard setting. Each crystal was relaxed beforehand in r²SCAN+rVV10 in VASP. The learned potential PET-MAD ranked its faces and endings, and with D3 chose the arrangement, and but for magnetic metals and some other magnets set the film's thinning and inner displacements and each slab's far face, which DFT holds as they are. r²SCAN+rVV10 in our DFT code (PAW, 480 eV, dipole correction) relaxed up to 6 Å on each side of the interface, and the same atoms of each slab alone, for up to three pairs of endings. The values are those of the pair with the highest work of separation less the cost of its two cuts, which is the potential's less what the bare slabs gain in DFT.", "check_against_measurements": {"summary": "The works were compared with published values for 30 pairs. The 6 pairs of solid elements, whose values rest on estimated surface energies, were 0.27 J/m² off (root mean square), but the 24 of a metal on a carbide, nitride or boride, mostly measured as liquid drops and then raised by 28% (the median by which the solid metals' calculated surface energies exceed their liquids' measured surface tensions), were 1.3 J/m² too high on average, and their differences hardly beat predicting none (1.15 against 1.26 J/m²). The work functions of 41 faces, nearly all of elements, were 0.31 eV off, and 0.11 eV too low on average. Works between other compounds, and the distance, are unchecked. About a fifth of the library was added after this comparison: most of its magnets, ordered alloys and semimetals, every crystal of over 24 atoms, and those with Pr, Nd or a noble gas.", "properties": {"work of separation": {"bar": "missed, with an error in a change of 1.18 J/m², against a bar of 0.45 and 1.44 for predicting no change", "least_change_taken_as_resolved": "1.45 J/m²"}, "contact potential": {"bar": "missed, with an error in a change of 0.41 eV, against a bar of 0.30 and 0.82 for predicting no change", "least_change_taken_as_resolved": "0.45 eV"}}}, "warnings": ["Nothing tests how far the two crystals would react in time, or whether this interface could be grown. Other faces, endings or oxygen contents can give very different values."], "caution": "Some of these results are doubtful; see the notes after them.", "substrate": {"formula": "Ti2AlC", "space_group": "P6_3/mmc", "lattice_lengths_A": [3.052, 3.052, 13.682], "face": "(0001)", "cells_in_the_ending": 1, "outer_planes_before_relaxing": "Ti, C at 1.1 Å, Ti at 2.3 Å", "on_the_relaxed_bare_face": "each element's outermost atom lies at a depth of 0.0 Å for Ti, 1.1 Å for C and 4.6 Å for Al", "bare_work_function_eV": 4.82}, "film": {"formula": "YSi2", "space_group": "I4_1/amd", "lattice_lengths_A": [3.953, 3.953, 14.593], "face": "(103)", "cells_in_the_ending": 1, "outer_planes_before_relaxing": "Si, YSi at 0.8 Å, YSi at 1.6 Å, Si at 2.3 Å", "on_the_relaxed_bare_face": "each element's outermost atom lies at a depth of 0.0 Å for Si and 0.9 Å for Y", "note": "The lattice lengths are the unstrained crystal's, and the bare levels the strained film's.", "bare_work_function_eV": 4.36}, "fit": "2 cells of YSi₂(103) on 9 of Ti₂AlC(0001), with [010] along [5-4-10], in 72.6 Å² and 120 atoms; the film is strained by +2.5% and −4.7% in the plane and +1.5% along its normal", "values": {"work_of_separation_J_per_m2": 3.65, "shortest_distance_across_A": 2.47, "contact_potential_eV": -0.46}, "standard_errors": {}, "definitions": {"work_of_separation_J_per_m2": "The energy to part the interface into two relaxed slabs, with the film still strained.", "shortest_distance_across_A": "The shortest distance between an atom of the substrate and one of the film.", "contact_potential_eV": "The film's work function less the substrate's, on the bare faces that join."}, "search": ["the learned potential PET-MAD, with D3's dispersion, relaxed 32 placings of 2 pairs of endings, and has a work of separation of 3.88 J/m² for this one", "Ti₂AlC ends, before relaxing and in one cell of its face, in Ti, C at 1.1 Å, Ti at 2.3 Å", "YSi₂ ends, before relaxing and in one cell of its face, in Si, YSi at 0.8 Å, YSi at 1.6 Å, Si at 2.3 Å"], "other_endings": [], "bonding": "shortest distance across 2.47 Å (Si–Ti, the film's atom first); contacts within 1.17 times their covalent radii and 0.7 Å of both atoms' shortest: Si–Ti 23.4 per nm² at 2.47–3.12 Å, Y–Ti 1.4 per nm² at 3.20 Å", "structure": {"cell_A": [[-1.526, 7.929, 0.0], [-9.156, 0.0, 0.0], [0.0, 0.0, 38.4]], "symbols": "Al Ti C Ti Al Ti C Ti Al Ti C Ti Al Ti C Ti Al Ti C Ti Al Ti C Ti Al Ti C Ti Al Ti C Ti Al Ti C Ti Al Ti C Ti Al Ti C Ti Al Ti C Ti Al Ti C Ti Al Ti C Ti Al Ti C Ti Al Ti C Ti Al Ti C Ti Al Ti C Ti Si Si Y Y Si Si Si Si Y Y Si Si Si Si Y Y Si Si Si Si Y Y Si Si Si Si Y Y Si Si Si Si Y Y Si Si Si Si Y Y Si Si Si Si Y Y Si Si", "substrate_atoms": 72, "positions_from_the_learned_potential_A": [[-6.1, 1.76, 6.9], [-4.58, 0.88, 9.13], [-7.63, 7.93, 10.3], [-6.1, 1.76, 11.44], [-4.58, 0.88, 13.69], [-6.09, 1.74, 15.94], [-6.1, 0.02, 17.13], [-4.56, 0.92, 18.3], [-7.62, 4.4, 6.9], [-6.1, 3.52, 9.13], [-7.63, 2.64, 10.3], [-7.63, 4.4, 11.44], [-6.1, 3.52, 13.69], [-7.63, 4.42, 15.93], [-7.64, 2.62, 17.04], [-6.14, 3.5, 18.16], [-9.15, 7.05, 6.9], [-7.63, 6.17, 9.13], [-9.15, 5.29, 10.3], [-9.15, 7.05, 11.44], [-7.63, 6.17, 13.69], [-9.15, 7.06, 15.95], [-9.16, 5.31, 17.05], [-7.62, 6.21, 18.27], [-3.05, 1.76, 6.9], [-1.52, 0.88, 9.13], [-4.58, 7.93, 10.3], [-3.05, 1.76, 11.44], [-1.53, 0.88, 13.69], [-3.04, 1.75, 15.98], [-4.57, 7.92, 17.13], [-1.48, 0.89, 18.28], [-4.57, 4.4, 6.9], [-3.05, 3.52, 9.13], [-4.58, 2.64, 10.3], [-4.58, 4.4, 11.44], [-3.05, 3.52, 13.69], [-4.57, 4.39, 15.93], [-4.57, 2.64, 17.06], [-3.01, 3.52, 18.31], [-6.1, 7.05, 6.9], [-4.58, 6.17, 9.13], [-6.1, 5.29, 10.3], [-6.1, 7.05, 11.44], [-4.58, 6.17, 13.69], [-6.1, 7.06, 15.96], [-6.1, 5.28, 17.08], [-4.58, 6.11, 18.21], [-9.15, 1.76, 6.9], [-7.63, 0.88, 9.13], [-10.68, 7.93, 10.3], [-9.15, 1.76, 11.44], [-7.63, 0.88, 13.69], [-9.17, 1.75, 15.92], [-1.54, 7.92, 17.08], [-7.7, 0.87, 18.23], [-1.52, 4.4, 6.9], [-9.15, 3.52, 9.13], [-1.52, 2.64, 10.3], [-1.52, 4.4, 11.44], [-9.16, 3.52, 13.69], [-1.53, 4.39, 15.93], [-1.51, 2.63, 17.1], [-9.13, 3.56, 18.17], [-3.05, 7.05, 6.9], [-1.52, 6.17, 9.13], [-3.05, 5.29, 10.3], [-3.05, 7.05, 11.44], [-1.53, 6.17, 13.69], [-3.06, 7.04, 15.96], [-3.05, 5.25, 17.09], [-1.56, 6.14, 18.23], [-3.37, 1.42, 31.5], [-7.2, 0.49, 30.97], [-2.57, 7.77, 30.64], [-6.24, 6.97, 30.02], [-9.19, 6.27, 30.1], [-3.05, 1.47, 29.24], [-0.9, 1.96, 28.45], [-4.68, 1.08, 27.67], [-7.59, 0.42, 27.71], [-3.74, 7.51, 26.89], [-6.66, 6.86, 26.94], [-0.52, 2.0, 26.18], [-8.33, 6.46, 25.41], [-2.19, 1.61, 24.6], [-5.16, 0.94, 24.67], [-8.93, 0.1, 23.9], [-4.24, 7.38, 23.88], [-8.24, 6.42, 23.04], [-5.99, 6.93, 22.46], [-8.94, 2.09, 20.25], [-2.67, 1.48, 21.56], [-6.43, 0.68, 21.15], [-1.87, 7.78, 20.56], [-5.71, 7.08, 20.18], [-4.13, 5.39, 31.5], [-7.96, 4.46, 30.97], [-1.81, 3.81, 30.64], [-5.48, 3.01, 30.02], [-8.43, 2.3, 30.1], [-3.81, 5.43, 29.24], [-1.66, 5.92, 28.45], [-5.44, 5.05, 27.67], [-8.36, 4.38, 27.71], [-2.98, 3.55, 26.89], [-5.9, 2.89, 26.94], [-1.29, 5.97, 26.18], [-7.56, 2.49, 25.41], [-2.96, 5.59, 24.6], [-5.92, 4.91, 24.67], [-9.69, 4.06, 23.91], [-3.44, 3.42, 23.89], [-7.41, 2.5, 23.09], [-5.16, 2.99, 22.45], [-9.28, 6.21, 20.3], [-3.49, 5.45, 21.56], [-7.19, 4.54, 21.08], [-1.24, 4.03, 20.43], [-4.75, 2.99, 20.17]], "relaxed_positions_A": [[-6.1, 1.76, 6.9], [-4.58, 0.88, 9.13], [-7.63, 7.93, 10.3], [-6.1, 1.76, 11.44], [-4.58, 0.88, 13.69], [-6.09, 1.74, 15.96], [-6.09, 0.02, 17.13], [-4.56, 0.91, 18.32], [-7.62, 4.4, 6.9], [-6.1, 3.52, 9.13], [-7.63, 2.64, 10.3], [-7.63, 4.4, 11.44], [-6.1, 3.52, 13.69], [-7.62, 4.43, 15.94], [-7.63, 2.63, 17.05], [-6.15, 3.51, 18.19], [-9.15, 7.05, 6.9], [-7.63, 6.17, 9.13], [-9.15, 5.29, 10.3], [-9.15, 7.05, 11.44], [-7.63, 6.17, 13.69], [-9.15, 7.06, 15.96], [-9.15, 5.31, 17.07], [-7.62, 6.2, 18.28], [-3.05, 1.76, 6.9], [-1.52, 0.88, 9.13], [-4.58, 7.93, 10.3], [-3.05, 1.76, 11.44], [-1.53, 0.88, 13.69], [-3.04, 1.75, 16.0], [-4.56, 7.92, 17.16], [-1.47, 0.9, 18.29], [-4.57, 4.4, 6.9], [-3.05, 3.52, 9.13], [-4.58, 2.64, 10.3], [-4.58, 4.4, 11.44], [-3.05, 3.52, 13.69], [-4.56, 4.39, 15.97], [-4.57, 2.65, 17.1], [-3.01, 3.51, 18.32], [-6.1, 7.05, 6.9], [-4.58, 6.17, 9.13], [-6.1, 5.29, 10.3], [-6.1, 7.05, 11.44], [-4.58, 6.17, 13.69], [-6.09, 7.06, 15.98], [-6.09, 5.29, 17.11], [-4.56, 6.13, 18.25], [-9.15, 1.76, 6.9], [-7.63, 0.88, 9.13], [-10.68, 7.93, 10.3], [-9.15, 1.76, 11.44], [-7.63, 0.88, 13.69], [-9.16, 1.76, 15.94], [-1.53, 7.93, 17.1], [-7.68, 0.88, 18.25], [-1.52, 4.4, 6.9], [-9.15, 3.52, 9.13], [-1.52, 2.64, 10.3], [-1.52, 4.4, 11.44], [-9.16, 3.52, 13.69], [-1.52, 4.4, 15.95], [-1.5, 2.64, 17.12], [-9.11, 3.57, 18.2], [-3.05, 7.05, 6.9], [-1.52, 6.17, 9.13], [-3.05, 5.29, 10.3], [-3.05, 7.05, 11.44], [-1.53, 6.17, 13.69], [-3.06, 7.04, 15.98], [-3.05, 5.25, 17.12], [-1.54, 6.14, 18.25], [-3.37, 1.4, 31.56], [-7.19, 0.47, 31.03], [-2.57, 7.75, 30.7], [-6.24, 6.95, 30.08], [-9.19, 6.24, 30.16], [-3.04, 1.44, 29.3], [-0.89, 1.93, 28.51], [-4.68, 1.06, 27.73], [-7.59, 0.39, 27.77], [-3.74, 7.49, 26.94], [-6.66, 6.84, 27.0], [-0.52, 1.98, 26.24], [-8.33, 6.43, 25.46], [-2.22, 1.57, 24.62], [-5.14, 0.94, 24.74], [-8.94, 0.06, 23.98], [-4.24, 7.35, 23.88], [-8.26, 6.4, 23.09], [-6.02, 6.9, 22.5], [-8.92, 2.1, 20.25], [-2.71, 1.44, 21.61], [-6.43, 0.67, 21.19], [-1.9, 7.75, 20.54], [-5.78, 7.04, 20.2], [-4.13, 5.36, 31.56], [-7.96, 4.43, 31.03], [-1.81, 3.79, 30.7], [-5.47, 2.99, 30.08], [-8.42, 2.28, 30.16], [-3.81, 5.41, 29.3], [-1.66, 5.9, 28.51], [-5.44, 5.03, 27.73], [-8.35, 4.36, 27.77], [-2.97, 3.53, 26.94], [-5.89, 2.87, 27.0], [-1.28, 5.94, 26.24], [-7.56, 2.47, 25.46], [-2.99, 5.55, 24.61], [-5.9, 4.9, 24.74], [-9.71, 4.03, 23.99], [-3.44, 3.38, 23.89], [-7.43, 2.47, 23.14], [-5.18, 2.98, 22.47], [-9.27, 6.19, 20.31], [-3.51, 5.41, 21.61], [-7.22, 4.51, 21.13], [-1.26, 3.98, 20.46], [-4.76, 2.94, 20.19]], "largest_force_eV_per_A": 0.02}, "notes_on_the_results": {"warnings": ["The joined cell has rearranged, moving an atom of Si in YSi₂ by 1.4 Å, and another search could end elsewhere."]}, "run_times": ["structure search with the learned potential PET-MAD and D3 (120 atoms): 149 s on 16 vCPUs (AMD EPYC).", "r²SCAN+rVV10 relaxation of a slab in our DFT code, 3 runs (48 to 120 atoms): 59 to 485 s each on 16 vCPUs (AMD EPYC, Intel Xeon).", "r²SCAN+rVV10 single point of a slab in our DFT code, 3 runs (48 to 120 atoms): 26 to 284 s each on 16 vCPUs (Intel Xeon)."]}